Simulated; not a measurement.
{"material": "amorphous Ta₇₁Ti₂₉ oxide", "nominal_atomic_percent": {"O": 70.19, "Ta": 21.16, "Ti": 8.64}, "how_its_cells_were_made": "The learned potential PET-MAD-S 1.6 cooled 6 melts of about 104 atoms (starting temperature 3900 to 4500 K) at 86 to 98 K/ps, with its pressure corrected to DFT's, to 45% of their starting temperature, and then to 300 K in a few ps. VASP, in r²SCAN+rVV10 without spin, then relaxed each glass's atoms and volume at 0 K. Springs kept the hot anions from pairing. So fast a quench leaves more disorder than a real glass has, and the composition may really crystallise or unmix.", "cell": "Number 6 of 6. One cell's values scatter about the glass's.", "atoms_in_the_cell": {"O": 73, "Ta": 22, "Ti": 9}, "structure": {"method": "A learned potential's quench, last relaxed in r²SCAN+rVV10 by our DFT code.", "cubic_cell_side_angstrom": 11.334, "positions_angstrom": {"O": [[9.77, 9.62, 2.54], [0.36, 10.19, 0.61], [10.15, 1.55, 5.25], [4.25, 10.94, 7.8], [8.23, 2.93, 7.14], [7.37, 4.64, 11.28], [4.26, 8.74, 2.52], [7.64, 0.44, 1.86], [0.54, 3.08, 7.35], [3.63, 2.43, 10.9], [1.18, 0.01, 6.93], [5.08, 10.91, 1.29], [9.32, 0.42, 7.46], [6.69, 0.62, 6.48], [3.06, 4.38, 5.93], [6.75, 7.63, 9.14], [1.19, 2.58, 9.72], [5.57, 2.14, 2.12], [2.28, 7.87, 1.13], [0.55, 8.17, 3.05], [4.51, 1.87, 5.94], [7.16, 6.93, 6.26], [4.1, 3.58, 3.61], [10.17, 3.59, 3.33], [8.09, 9.4, 7.73], [5.81, 9.53, 6.05], [1.29, 6.11, 7.99], [5.48, 0.18, 3.92], [5.36, 11.32, 10.11], [0.05, 6.97, 10.18], [8.08, 0.08, 4.23], [8.65, 4.98, 5.45], [2.18, 10.06, 2.61], [4.81, 4.16, 0.78], [2.41, 11.26, 9.7], [1.77, 8.67, 9.75], [2.48, 8.37, 4.92], [3.43, 6.4, 11.07], [7.57, 2.59, 4.62], [8.07, 5.37, 8.61], [0.7, 5.48, 4.31], [10.6, 4.5, 9.41], [4.7, 8.27, 7.98], [9.1, 5.88, 2.87], [8.66, 6.88, 10.83], [10.77, 9.35, 9.1], [9.79, 7.4, 4.64], [0.36, 10.53, 4.49], [1.41, 2.79, 4.48], [5.85, 7.11, 0.57], [2.27, 8.95, 7.51], [7.39, 8.46, 3.77], [5.19, 2.44, 8.62], [7.3, 9.56, 1.11], [5.82, 4.36, 6.76], [2.12, 3.83, 2.14], [6.91, 5.45, 3.69], [11.24, 0.82, 2.47], [7.82, 3.04, 2.22], [4.2, 9.04, 10.58], [0.26, 6.1, 1.49], [8.19, 10.8, 10.16], [5.37, 5.27, 9.68], [11.14, 0.41, 9.38], [0.15, 8.64, 6.46], [3.09, 1.11, 2.32], [6.94, 1.78, 11.15], [3.33, 10.75, 4.98], [10.1, 7.13, 7.94], [2.89, 1.8, 7.94], [3.16, 4.24, 8.62], [1.75, 4.84, 10.64], [3.06, 6.15, 3.32]], "Ta": [[4.27, 3.33, 7.04], [8.0, 9.98, 2.85], [3.82, 4.63, 10.44], [4.08, 1.23, 9.48], [2.58, 7.93, 3.13], [6.78, 11.2, 0.09], [8.35, 1.35, 6.1], [1.01, 1.46, 8.17], [4.93, 11.24, 6.0], [1.5, 9.81, 5.83], [0.25, 10.28, 2.6], [6.58, 8.32, 7.34], [9.66, 6.14, 9.42], [6.82, 6.35, 10.53], [11.13, 2.16, 3.84], [2.44, 4.44, 4.14], [1.05, 4.27, 8.84], [0.8, 10.31, 10.18], [10.86, 6.49, 3.32], [3.7, 2.87, 1.91], [4.03, 10.86, 2.79], [0.63, 7.85, 8.18]], "Ti": [[4.2, 7.97, 0.59], [7.64, 4.64, 6.94], [6.67, 3.24, 0.81], [1.32, 6.52, 0.13], [9.21, 10.45, 8.7], [6.94, 1.49, 3.25], [8.04, 6.84, 4.44], [3.61, 9.36, 8.77], [8.24, 4.25, 3.64]]}}, "density": {"method": "The volume that VASP's r²SCAN+rVV10 gave after the learned potential's quench.", "known_error": "It was 4% from the measured density (root mean square) in 45 oxide glasses and dense films.", "g_per_cm3": 6.36}, "thermal_conductivity": {"method": "Calculated by the harmonic theory of Allen and Feldman, in r²SCAN+rVV10 without spin, by our plane-wave PAW DFT code. That relaxed the cell's atoms again at its volume, to 0.003 eV/Å, and found its force constants by perturbation theory, at 500 eV and Γ. They were interpolated to 4×4×4 wavevectors, with the long-ranged forces of the Born charges. A mode's diffusivity sums its couplings to the others by the heat flux, and we gave that sum's delta function a Gaussian's standard deviation of 1.1 meV, which is four spacings of the lower half of the modes. The modes have Bose–Einstein statistics, and the structure is frozen at every temperature. Anharmonicity, the long free paths of sound waves, any electrons' heat and a film's interfaces are left out.", "known_error": "It usually reads low, and it failed its check on films. For about 55 bulk oxide glasses at room temperature, it gave a median 0.8 of the measured value, and 0.65 to 1.1 for eight in ten. About a quarter of those were measured as diffusivities, which we multiplied by our own heat capacities. For 19 oxide and nitride films the median was 0.8 too, but that range was 0.5 to 1.6, and it predicted the changes between one laboratory's films no better than assuming none. In–Zn and In–Ga–Zn oxides read 0.45 to 0.75, and no oxide of Hf or Zr could be checked. Other temperatures are nearly unchecked, and the cold values can be much lower still, as Si₃N₄'s was at 100 K.", "cautions": ["Some of these results are doubtful; see the notes after them."], "at_300_k_w_per_m_k": 0.656, "along_x_y_and_z_at_300_k_w_per_m_k": [0.63, 0.736, 0.602], "by_temperature_w_per_m_k": {"100 K": 0.336, "150 K": 0.454, "200 K": 0.542, "250 K": 0.607, "300 K": 0.656, "400 K": 0.72, "500 K": 0.758, "600 K": 0.782}, "notes_on_the_results": {"cautions": ["In this cell, some interpolated modes away from Γ are imaginary, and are left out."]}}, "dielectric_response": {"method": "Perturbation theory in r²SCAN+rVV10 by our DFT code, on a shifted 2×2×2 mesh, with the ions' part from the harmonic modes at Γ. One soft mode can dominate that part in a cell.", "known_error": "These weren't themselves checked against measurements. In 356 oxide cells both constants were a median 2% above those of a method in VASP, whose static constant erred by about 25% against measured oxides. That one was 1.6 to 1.8 times too high for five of nine films with much La or Zr, and only 0.4 to 0.6 of the four highest measured constants, those of Nb₂O₅, SrTa₂O₆, LaLuO₃ and a bismuth borate.", "electronic_dielectric_constant": 4.33, "static_dielectric_constant": 21.6, "mean_born_charges_e": {"O": -2.49, "Ta": 6.25, "Ti": 4.9}}, "run_times": ["r²SCAN+rVV10 relaxation, perturbation theory with a field and Allen–Feldman sums in our DFT code (104 atoms): 738 s on 16 vCPUs (AMD EPYC)."]}